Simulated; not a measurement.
{"formula": "CrSiF6·4H2O", "space_group": "P2_1/c", "property": "electronic permittivity and Born charges", "method": {"name": "HSE06 perturbation theory, with the ions held, on the structure from r²SCAN+U+rVV10 (U = 1 eV on Cr), in its magnetic order", "program": "dft", "known_error": "In our tests of HSE06 on 15 magnetic insulators, beside four in which it gave no value or didn't finish, the electronic permittivity was typically 6% from the measured one, and no crystal's mean error was much over 10%, except in two compounds of Eu, whose values were 20 and 51% too high, but no tested crystal was molecular or hydrogen-bonded or was made of layers or chains."}, "notes": ["The indices and the reflectance, at normal incidence, hold well below the gap and above the vibrations, and the polarisability is by Clausius and Mossotti's relation. A single permittivity is a mean over directions, and the single index and the reflectance follow from the mean electronic permittivity. The principal indices are listed lowest first, and the birefringence is their spread.", "Tensors have x along a and y in the plane of a and b, and a Born tensor is that of the atom at its site's listed position, with a row for each direction of the field. An element's sites are numbered in the structure's order.", "The structure's stability wasn't tested in HSE06.", "The remaining notes are on the crystal's structure and ground state.", "In our tests on five chlorides and bromides, the gap in r²SCAN with a U was up to 1.5 eV too narrow. We have tested no fluoride, whose gap may be several eV too narrow.", "r²SCAN+U+rVV10 can choose the wrong magnetic order, or give one to a crystal that really has none."], "caution": "The crystal's structure or ground state is in some doubt; see the notes after the results.", "values": {"electronic_permittivity": 2.07, "refractive_index": 1.44, "principal_refractive_indices": [1.411, 1.447, 1.456], "birefringence": 0.045, "reflectance_below_the_gap": 0.032, "electronic_polarisability_Å3_per_formula_unit": 11.1, "electronic_permittivity_tensor": [[2.02, 0, -0.05], [0, 2.09, 0], [-0.05, 0, 2.09]], "born_charges_e": [{"site": "Cr", "mean": 2.0, "tensor": [[1.93, 0.01, -0.12], [-0.05, 2.09, -0.01], [-0.13, 0.04, 1.98]]}, {"site": "H1", "mean": 0.59, "tensor": [[0.66, -0.11, -0.32], [-0.08, 0.35, 0.03], [-0.34, 0.08, 0.75]]}, {"site": "H2", "mean": 0.57, "tensor": [[0.41, 0.12, 0.16], [0.12, 0.75, 0.29], [0.12, 0.19, 0.53]]}, {"site": "H3", "mean": 0.56, "tensor": [[0.39, 0.06, 0.06], [-0.03, 0.89, 0.23], [0.02, 0.2, 0.41]]}, {"site": "H4", "mean": 0.56, "tensor": [[0.48, -0.09, -0.23], [-0.06, 0.33, 0.05], [-0.14, 0.1, 0.86]]}, {"site": "Si", "mean": 3.63, "tensor": [[3.59, -0.16, 0.02], [0.11, 3.7, 0.05], [-0.02, -0.13, 3.59]]}, {"site": "O1", "mean": -0.96, "tensor": [[-0.83, -0.15, 0.16], [-0.15, -1.08, 0.04], [0.18, 0.04, -0.97]]}, {"site": "O2", "mean": -0.94, "tensor": [[-0.94, -0.2, 0.16], [-0.17, -1.0, -0.04], [0.14, -0.05, -0.89]]}, {"site": "F1", "mean": -1.07, "tensor": [[-1.06, 0.29, 0.16], [0.3, -1.15, 0.04], [0.16, -0.01, -0.99]]}, {"site": "F2", "mean": -1.03, "tensor": [[-0.86, 0.06, -0.34], [0.04, -0.8, 0.07], [-0.33, 0.1, -1.42]]}, {"site": "F3", "mean": -1.1, "tensor": [[-1.02, 0.31, 0.23], [0.28, -1.19, -0.09], [0.27, -0.12, -1.08]]}]}, "structure": {"cell": {"a": 5.179, "b": 9.613, "c": 7.346, "beta": 105.05}, "sites": [["Cr", "2a", 0, 0, 0], ["H", "4e", 0.2173, 0.15, 0.778], ["H", "4e", 0.2132, 0.241, 0.9524], ["H", "4e", 0.25, 0.7275, 0.4436], ["H", "4e", 0.2542, 0.6273, 0.2773], ["Si", "2d", 0.5, 0, 0.5], ["O", "4e", 0.1156, 0.168, 0.8706], ["O", "4e", 0.2561, 0.6295, 0.4105], ["F", "4e", 0.2509, 0.6038, 0.0361], ["F", "4e", 0.301, 0.056, 0.2958], ["F", "4e", 0.3916, 0.1343, 0.6138]], "relaxed_in": "r²SCAN+U+rVV10 (U = 1 eV on Cr)", "starting_structure": "a calculated one from the Materials Project"}, "ground_state": {"method": "r²SCAN+U+rVV10", "program": "dft", "energy_above_hull_meV_per_atom": 9, "magnetic_order": "ferromagnetic", "kind_of_order_is_decided_in_this_method": false}, "notes_on_the_results": {"notes": ["The remaining notes are on the crystal's structure and ground state.", "The magnetic order is undecided, since the lowest states are too close to rank with confidence."]}, "run_times": {"this_property": ["HSE06 single point (40 atoms, 12 k-points, spin-polarised): 2.0 min on 16 vCPUs (AMD EPYC).", "HSE06 DFPT permittivity and Born charges with their ground state (40 atoms, 12 k-points, further k-points of its own for the field's response, spin-polarised): 2.9 min on 32 vCPUs (AMD EPYC).", "Together these used 2.1 vCPU-hours."]}}